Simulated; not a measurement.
{"formula": "Sc4PS3", "space_group": "Cmmm", "property": "plasma frequency and Fermi velocity", "method": {"name": "r²SCAN", "program": "The DFT code and BoltzTraP2 26.3.1", "known_error": "In our tests on 28 metals, its plasma frequencies missed the measured ones by 13% in the median and were mostly too high, most of all in the magnets Fe and FeSn, at 1.7 and 2.6 times the measured."}, "notes": ["BoltzTraP2 interpolated the bands from 4394 irreducible k-points. The sums over the Fermi surface are at 300 K, without spin–orbit coupling. The plasma frequency is Drude's, unscreened. All electrons are taken to have one mean free path λ, which isn't calculated. Correlations that make electrons heavier are left out."], "structure": {"cell": {"a": 7.433, "b": 10.484, "c": 3.699}, "sites": [["Sc", "4g", 0.2594, 0, 0], ["Sc", "4j", 0, 0.2558, 0.5], ["P", "2c", 0.5, 0, 0.5], ["S", "2d", 0, 0, 0.5], ["S", "4e", 0.25, 0.25, 0]], "relaxed_in": "r²SCAN", "starting_structure": "a calculated one from the Alexandria database"}, "values": {"plasma_frequency_eV": 4.79, "rms_fermi_velocity_1e5_m_per_s": 6.0, "resistivity_times_mean_free_path_1e-16_ohm_m2": 13.7, "lowest_plasma_frequency_eV": 4.45, "highest_plasma_frequency_eV": 5.08, "resistivity_times_mean_free_path_along_best_axis_1e-16_ohm_m2": 12.5, "resistivity_times_mean_free_path_along_worst_axis_1e-16_ohm_m2": 15.5}, "ground_state": {"method": "r²SCAN", "program": "dft", "energy_above_hull_meV_per_atom": 2, "magnetic_order": "none"}, "notes_on_the_results": {"notes": ["The plasma frequency is 5.08 eV along c, 4.83 along b and 4.45 along a, with a root mean square of 4.79. On their own k-mesh, these sums have 0.44 states per eV and atom at the Fermi level.", "The resistivity times λ is 12.5 × 10⁻¹⁶ Ω m² along c, 13.3 along b and 15.5 along a, with a harmonic mean of 13.7."]}, "run_times": {"this_property": ["r²SCAN single point with band energies (8 atoms, 324 k-points, bands at 100 k-points): 15 s on 4 vCPUs (AMD EPYC).", "r²SCAN single point with band energies, 9 runs (8 atoms, 324 k-points): from 9 s (bands at 248 k-points) to 29 s (bands at 2,197 k-points) on 16 vCPUs (AMD EPYC), summing to 2.2 min.", "BoltzTraP2, band interpolation and Boltzmann transport, 4 runs (8 atoms, 6 bands): from 7 s (100 irreducible k-points) to 16 s (1,547 irreducible k-points) on 4 vCPUs (AMD EPYC), summing to 38 s.", "BoltzTraP2, band interpolation and Boltzmann transport (8 atoms, 6 bands, 4,394 irreducible k-points): 60 s on 32 vCPUs (Intel Xeon).", "Together these used 72 vCPU-minutes."]}}